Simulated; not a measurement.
{"formula": "Ca3Ti2O7", "space_group": "I4/mmm", "property": "effective masses", "method": {"name": "r²SCAN without spin–orbit coupling or phonons, as the bare bands' conductivity masses, averaged over each edge's carriers at 300 K", "program": "The DFT code and BoltzTraP2 26.3.1", "known_error": "In our tests against HSE06 with spin–orbit coupling, r²SCAN's mean masses were 8% off for the electrons of 12 semiconductors and 13% off for the holes of nine, which were mostly too light."}, "notes": ["A carrier's mass is the harmonic mean over directions.", "The distance to the next band is the least at one k-point, among the states within 0.1 eV of the edge.", "Values are capped at 50 mₑ. A heavier mass is only rough, and the interpolation's noise can make it far too light.", "Coordinates of k are in the reciprocal axes of the conventional cell.", "The remaining notes are on the crystal's structure and ground state.", "The gap in r²SCAN is typically 20 to 30% too narrow, by our tests."], "structure": {"cell": {"a": 3.842, "c": 19.48}, "sites": [["Ca", "2a", 0, 0, 0], ["Ca", "4e", 0, 0, 0.1851], ["Ti", "4e", 0, 0, 0.3993], ["O", "2b", 0, 0, 0.5], ["O", "4e", 0, 0, 0.3003], ["O", "8g", 0, 0.5, 0.0987]], "relaxed_in": "r²SCAN", "starting_structure": "a guess, made by putting other elements into another crystal's structure, and relaxing or resizing it with learned potentials"}, "values": {"electron_mass_mₑ": 0.65, "electron_masses_by_direction_mₑ": {"in the ab plane": 0.43, "along c": "over 50"}, "electron_density_of_states_mass_mₑ": 1.5, "effective_density_of_conduction_states_at_300_K_per_cm3": 4.4e+19, "conduction_bottom_at": "Γ", "distance_to_the_next_conduction_band_eV": 0.07, "hole_mass_mₑ": 1.6, "hole_masses_by_direction_mₑ": {"in the ab plane": 2.2, "along c": 1.0}, "hole_density_of_states_mass_mₑ": 2.8, "effective_density_of_valence_states_at_300_K_per_cm3": 1.1e+20, "valence_top_at": "zone-boundary point k = (0.5, 0.5, 0)", "distance_to_the_next_valence_band_eV": 0.04}, "ground_state": {"method": "r²SCAN", "program": "dft", "energy_above_hull_meV_per_atom": 47, "magnetic_order": "none"}, "notes_on_the_results": {"notes": ["Electrons, whose edge lies at Γ: 0.43 mₑ in the ab plane and 520 along c, with a harmonic mean of 0.65. Their density-of-states mass, with all bands and valleys, is 1.46 mₑ. At the edge's own wavevector, the next band lies 0.08 eV higher. Among the states within 0.1 eV of the edge, that vertical distance falls to about 0.07 eV.", "The remaining notes are on the crystal's structure and ground state.", "Another structure of this formula, one from the Materials Project in space group Cmc2_1, lies 36 meV per atom below the crystal."]}, "run_times": {"this_property": ["r²SCAN single point with band energies, 3 runs (12 atoms, 72 k-points): from 6 s (bands at 1 k-point) to 17 s (bands at 92 k-points) on 4 vCPUs (AMD EPYC), summing to 34 s.", "r²SCAN single point with band energies, 4 runs (12 atoms, 72 k-points): from 7 s (bands at 221 k-points) to 9 s (bands at 320 k-points) on 16 vCPUs (AMD EPYC), summing to 34 s.", "BoltzTraP2, band interpolation and Boltzmann transport (12 atoms, 6 bands, 582 irreducible k-points): 26 s on 4 vCPUs (Intel Xeon).", "Together these used 13 vCPU-minutes."]}}